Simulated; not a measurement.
{"formula": "MgCdTe2", "space_group": "Pm", "property": "lattice thermal conductivity", "of": {"temperature_K": 300}, "method": {"name": "the phonons' Boltzmann equation with three-phonon, four-phonon and isotope scattering, and wave-like tunnelling between branches, on forces from r²SCAN+rVV10", "program": "The DFT code, phono3py 4.13 and FourPhonon 1.3, with our own scripts for the force constants", "known_error": "In our test of r²SCAN near 300 K on 44 crystals that are bonded in three dimensions, it lay typically 13% above single crystals' measured values and 50% above polycrystals', and one in ten was off by a factor of 2."}, "notes": ["Mg and Cd are ordered here on sites with like surroundings, over which a real sample may mix them at random. The conductivity is the ordered model's. Scattering by disorder is left out, so the disordered alloy's may be several times lower, above all where it mixes unlike masses.", "The conductivity is a mean over directions, for the perfect lattice as it is at 0 K, whether or not that survives to this temperature.", "The force constants were fitted to the forces in 178 randomly displaced supercells, with Born charges found by perturbation theory with r²SCAN.", "The strongest bonds set the cubic forces' share, which says little of a loosely held atom.", "The carriers' medians are weighted by the heat that each mode carries, and that of the free path needn't be the product of the other two. These medians follow whichever modes still carry the heat, so more scattering can raise them.", "The carriers' speed along a direction is only its part that way, and the figures that name no direction are of the mean.", "Branches are counted from the lowest at each wavevector.", "The phonons' mesh has 1,377 wavevectors, and a listed mode's share of the heat is that of all its equivalent wavevectors together. The modes nearest Γ also stand for the longer waves that the mesh misses, so their shares, and those of the lowest frequencies, depend on the mesh. The four-phonon rates are sampled at random, so the lifetime and share of a mode that is scattered mostly that way can be far off.", "Tunnelling between branches is in the conductivity, and is left out of the shares of the heat and of the medians.", "The grains' walls are taken to scatter every phonon. The values by axis within one grain have the bulk crystal's tunnelling.", "An element's sites are numbered in the order in which the structure lists them.", "Wavevectors q are in the reciprocal axes of the conventional cell.", "The values leave out spin–orbit coupling.", "The remaining notes are on the crystal's structure and ground state.", "The gap in r²SCAN+rVV10 is typically 20 to 30% too narrow, by our tests.", "With spin–orbit coupling a gap in r²SCAN+rVV10 is usually too narrow, so it needn't be nearer the real one than the gap without."], "caution": "The crystal's structure or ground state is in some doubt; see the notes after the results.", "structure": {"cell": {"a": 7.862, "b": 4.66, "c": 7.87, "beta": 108.48}, "sites": [["Mg", "1a", 0, 0, 0], ["Mg", "1b", 0.2502, 0.5, 0.2663], ["Cd", "1a", 0.5095, 0, 0.5082], ["Cd", "1b", 0.5025, 0.5, 0.003], ["Te", "1a", 0.1188, 0, 0.3823], ["Te", "1a", 0.6288, 0, 0.8831], ["Te", "1b", 0.1217, 0.5, 0.8805], ["Te", "1b", 0.6395, 0.5, 0.3842]], "relaxed_in": "r²SCAN+rVV10", "starting_structure": "a calculated one from the Alexandria database"}, "values": {"conductivity_W_per_m_K": 2.2, "conductivity_by_axis_W_per_m_K": {"a": 1.4, "b": 3.7, "c": 1.6}, "principal_conductivities_W_per_m_K": [1.4, 1.6, 3.7], "isotopically_pure_conductivity_W_per_m_K": 2.2, "conductivity_in_100_nm_grains_W_per_m_K": 1.3, "conductivity_by_axis_within_one_100_nm_grain_W_per_m_K": {"a": 0.83, "b": 2.3, "c": 0.85}, "frequency_below_which_heat_is_carried_in_100_nm_grains_cm-1": {"50%": 29, "90%": 69}, "percent_of_heat_by_the_lowest_three_branches_in_100_nm_grains": 61, "lattice_thermal_diffusivity_mm2_per_s": 1.9, "isochoric_heat_capacity_MJ_per_m3_K": 1.16, "heat_carriers": {"median_free_path_nm": 60, "median_speed_km_per_s": 1.3, "median_lifetime_ps": 41, "percent_of_heat_capacity_that_carries_half_the_heat": 1.1}, "heat_carriers_along_the_best_direction": {"median_speed_km_per_s": 1.1, "median_lifetime_ps": 31, "percent_of_heat_capacity_that_carries_half_the_heat": 1.1}, "heat_carriers_along_the_worst_direction": {"median_speed_km_per_s": 0.81, "median_lifetime_ps": 55, "percent_of_heat_capacity_that_carries_half_the_heat": 0.39}, "frequency_below_which_heat_is_carried_cm-1": {"50%": 22, "90%": 54}, "percent_of_heat_by_frequency_cm-1": {"0 to 10": 13, "10 to 20": 32, "20 to 30": 24, "30 to 40": 12, "40 to 50": 6, "50 to 60": 4, "60 to 70": 2, "70 to 80": 1, "80 to 90": 2, "over 90": 3}, "percent_of_heat_by_branch": {"1": 27, "2": 30, "3": 17, "4": 8, "5": 7, "6": 2, "7 to 24": 9}, "modes_that_carry_the_most_heat": [{"branch": 3, "at": "q = (0, 1/17, 0)", "equivalent_wavevectors": 2, "frequency_cm-1": 14, "speed_km_per_s": 3.3, "lifetime_ps": 140, "percent_of_heat": 2.6}, {"branch": 1, "at": "q = (0, 1/17, 0)", "equivalent_wavevectors": 2, "frequency_cm-1": 6, "speed_km_per_s": 1.4, "lifetime_ps": 620, "percent_of_heat": 2.0}, {"branch": 3, "at": "q = (0, 0, 1/9)", "equivalent_wavevectors": 2, "frequency_cm-1": 14, "speed_km_per_s": 2.6, "lifetime_ps": 120, "percent_of_heat": 1.7}, {"branch": 3, "at": "q = (0, 1/17, 1/9)", "equivalent_wavevectors": 4, "frequency_cm-1": 18, "speed_km_per_s": 2.6, "lifetime_ps": 72, "percent_of_heat": 1.6}, {"branch": 2, "at": "q = (0, 1/17, 1/9)", "equivalent_wavevectors": 4, "frequency_cm-1": 12, "speed_km_per_s": 1.7, "lifetime_ps": 160, "percent_of_heat": 1.6}, {"branch": 2, "at": "q = (1/9, 1/17, 0)", "equivalent_wavevectors": 4, "frequency_cm-1": 11, "speed_km_per_s": 1.6, "lifetime_ps": 160, "percent_of_heat": 1.4}, {"branch": 2, "at": "q = (0, 1/17, 0)", "equivalent_wavevectors": 2, "frequency_cm-1": 7, "speed_km_per_s": 1.6, "lifetime_ps": 320, "percent_of_heat": 1.4}, {"branch": 1, "at": "q = (0, 1/17, 1/9)", "equivalent_wavevectors": 4, "frequency_cm-1": 8, "speed_km_per_s": 1.4, "lifetime_ps": 210, "percent_of_heat": 1.4}], "heat_capacity_weighted_anharmonic_linewidth_percent_of_frequency": 2.0, "cubic_forces_at_classical_thermal_displacements_percent_of_harmonic": 23, "four_phonon_percent_of_heat_carrying_phonons_scattering": 22, "tunnelling_percent_of_conductivity": 2}, "ground_state": {"method": "r²SCAN+rVV10", "program": "dft", "energy_above_hull_meV_per_atom": 71, "magnetic_order": "none"}, "notes_on_the_results": {"notes": ["The direction of the lowest principal value lies 12° from the normal to b and c.", "The conductivity would be 32% higher without four-phonon scattering, and 3% lower in the relaxation-time approximation.", "Our own correction for the longest sound waves, which phono3py's mesh samples poorly, gives 11% of the conductivity.", "Tunnelling isn't calculated again for the mean values without four-phonon scattering, with one isotope of each element and in grains, but is held at 0.05 W/(m K).", "By the fitted force constants, the lowest optical mode at Γ is 22 cm⁻¹, with 58% of its kinetic energy on Te (22% on Te3 and 19% on Te1) and 36% on Cd (19% on Cd1 and 17% on Cd2); and the lowest mode of the waves that double the cell, at q = (0, 0, 1/2), is 13 cm⁻¹, moving the atoms mostly along a, with 66% of its kinetic energy on Te (30% on Te3 and 17% on Te2) and 26% on Cd (23% on Cd2). Under 40 cm⁻¹ the fit can be off by tens of cm⁻¹, and can hide a weak instability.", "A separate calculation of its harmonic spectrum, by frozen waves, found no imaginary mode at its own wavevectors.", "The remaining notes are on the crystal's structure and ground state.", "Another structure of this formula, one from the Materials Project in space group R3m, lies 68 meV per atom below the crystal."]}, "run_times": {"this_property": ["Drawing of randomly displaced supercells: 1 s on 4 vCPUs (AMD EPYC).", "r²SCAN+rVV10 single point, 142 runs: from 9 s (24 atoms, 12 k-points) to 58 s (40 atoms, 12 k-points) on 16 vCPUs (AMD EPYC), summing to 42 min.", "r²SCAN+rVV10 single point, 40 runs: from 21 s to 36 s (both of those: 32 atoms, 4 k-points) on 4 vCPUs (AMD EPYC), summing to 18 min.", "r²SCAN DFPT permittivity and Born charges with their ground state (8 atoms, 54 k-points, 128-point k-mesh for the density and further k-points of its own for the field's response): 2.1 min on 16 vCPUs (AMD EPYC).", "phono3py and FourPhonon, phonon Boltzmann transport with three-phonon scattering and randomly sampled four-phonon processes, after a fit of force constants to given forces (8 atoms, 1,377 three-phonon q-points): 5.0 min on 16 vCPUs (AMD EPYC).", "Together these used 14 vCPU-hours."]}}